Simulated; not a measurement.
{"formula": "Ba2FeWO6", "space_group": "R-3m", "property": "refractive index and optical absorption", "method": {"name": "r²SCAN+U by independent particles, moved to HSE06's gap, without excitons, local fields, phonons or spin–orbit coupling", "program": "dft", "known_error": "We have no test on magnets, and in our tests on 54 other crystals with direct gaps over 1.2 eV, it missed the refractive index measured below the gap by 3% on average."}, "notes": ["In a magnet one shift for all transitions is crude, and those within an ion's own shell, which colour many such crystals, are missing. If p, d or f levels of W form a band edge, spin–orbit coupling mixes them, which can brighten a weak or forbidden transition, though not one that parity forbids.", "Spin–orbit coupling, which is left out, narrows the band gap by an estimated 0.07 eV, and may move the onsets by as much.", "The onsets share the error of HSE06's gap. In our tests on 44 magnetic insulators of 3d metals, HSE06 missed the measured gap, mostly an edge of absorption, by 0.7 eV on average, and was usually too wide.", "The remaining notes are on the crystal's structure and ground state.", "In our tests on oxides, the gap in r²SCAN with a U missed measured ones by 0.5 eV on average, and was about as often too wide as too narrow.", "r²SCAN+U can choose the wrong magnetic order, or give one to a crystal that really has none."], "caution": "Some of these results are doubtful; see the notes after them.", "structure": {"cell": {"a": 5.86, "c": 28.261}, "sites": [["Ba", "6c", 0, 0, 0.1287], ["Ba", "6c", 0, 0, 0.283], ["Fe", "6c", 0, 0, 0.4063], ["W", "3a", 0, 0, 0], ["W", "3b", 0, 0, 0.5], ["O", "18h", 0.1555, 0.8445, 0.0389], ["O", "18h", 0.1554, 0.8446, 0.4602]], "relaxed_in": "r²SCAN+U (U = 2.5 eV on Fe and 3 eV on W)", "starting_structure": "a calculated one from the Alexandria database"}, "values": {"refractive_index_at_long_wavelengths": 2.22, "electronic_permittivity": 4.91, "refractive_index_at_589_nm": 2.38, "refractive_index_at_589_nm_by_polarisation": {"across c": 2.31, "along c": 2.52}, "birefringence_at_long_wavelengths": 0.11, "birefringence_at_589_nm": 0.218, "abbe_number": null, "onset_of_direct_absorption_at_1_per_μm_eV": 2.4, "onset_above_band_gap_eV": 0.07, "onset_of_direct_absorption_at_10_per_μm_eV": 2.65, "direct_absorption_at_589_nm_per_μm": 0, "efficiency_of_an_ideal_solar_cell_0.5_μm_thick_by_direct_absorption_percent": 13.5}, "ground_state": {"method": "r²SCAN+U", "program": "dft", "energy_above_hull_meV_per_atom": 41, "magnetic_order": "antiferromagnetic"}, "notes_on_the_results": {"notes": ["Every transition is moved up by 0.43 eV, which makes the least direct gap 2.40 eV, as in HSE06. The band gap in HSE06 is 2.33 eV, and without phonons nothing is absorbed between the two.", "The transition across r²SCAN+U's least direct gap is weak: its Kane energy 2|p|²/m is 0.05 eV, as a mean over polarisations (0.05 across c and 0.04 along c). The first transition at that point whose mean Kane energy is 1 eV or more lies 2.46 eV higher.", "The polarisations' onsets lie close together: their spread, from where one reaches 1 per μm to where all do, is 0.01 eV.", "Up to 9 eV, the mean ε₂, smoothed by 0.1 eV, has peaks of 1.7 at 2.7 eV and 6.2 at 5.4 eV.", "The mean index rises by 0.2043 from 656 to 486 nm, for an Abbe number of 6.8, which doesn't count, since the crystal absorbs at or near those wavelengths.", "Sunlight (AM1.5G) offers 8.5 mA/cm² above the band gap of 2.33 eV, of which a film 500 nm thick on a mirror, with no reflection at its front, absorbs 7.2 by direct transitions. With only the radiative loss of a perfect absorber with that gap, a film's efficiency would be 13.5%.", "The order of its spins splits polarisations that the given structure makes alike, so the spread of the onsets is unsure, and the birefringence may owe something to that order.", "The remaining notes are on the crystal's structure and ground state.", "The crystal lies 41 meV per atom above another structure of this formula, one from the Materials Project in space group C2/c."]}, "run_times": {"this_property": ["HSE06 single point with band energies, 2 runs (40 atoms, 12 k-points, bands at 6 k-points, spin-polarised): 95 s to 1.8 min each on 32 vCPUs (AMD EPYC).", "PBEsol+U single point, 2 runs (40 atoms, 9 k-points, spin-polarised): 22 to 26 s each on 4 vCPUs (AMD EPYC).", "PBEsol+U search for the lowest filling of the orbitals (40 atoms, 9 k-points, spin-polarised, light settings): 5.1 min on 4 vCPUs (AMD EPYC).", "r²SCAN+U single point with independent-particle optics (40 atoms, 100 k-points, 372 bands, k·p interpolation between the k-points, spin-polarised): 4.9 min on 16 vCPUs (AMD EPYC).", "r²SCAN+U single point with independent-particle optics (40 atoms, 100 k-points, 1 k-point for the optics, 137 empty bands, spin-polarised): 4.3 min on 16 vCPUs (AMD EPYC).", "Together these used 4.7 vCPU-hours."]}}